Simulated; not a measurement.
{"formula": "CaPd14Bi", "space_group": "P4/mmm", "property": "optical response and colour of a metal", "method": {"name": "r²SCAN", "program": "dft", "known_error": "In our tests on 21 metals, its reflectance near 633 nm missed the measured one by 4 percentage points in the median, but by 19 to 28 in copper, TiN and AuAl₂, and in an earlier test by 38 in VN."}, "notes": ["The spectrum is that of independent particles, without local fields or spin–orbit coupling. The free electrons' damping isn't calculated, but taken as 0.1 eV. The transitions between bands are smeared by 0.1 eV, and their lifetimes, which would smooth peaks and dips, are left out.", "A reflectance is a flat surface's at normal incidence, and the colour is that of its mirror reflection in daylight. They and ε are means over polarisations. The film is free-standing and has that mean ε, and the sunlight is AM1.5G. The sphere is far smaller than the wavelength, and a value for a range is a mean over photon energy.", "The lowest plasmon is taken as the first energy at which ε₁ rises through zero with an ε₂ under 2, or under 5 if that zero is sharp."], "values": {"unscreened_plasma_energy_of_free_electrons_eV": 3.15, "least_unscreened_plasma_energy_over_polarisations_eV": 2.75, "polarisation_of_plasmon_and_onset": "across c", "lowest_plasmon_eV": null, "interband_onset_eV": null, "reflectance_percent": {"450 nm": 57, "550 nm": 62, "633 nm": 65, "650 nm": 66}, "permittivity_at_633_nm": {"ε1": -9.9, "ε2": 18}, "interband_ε2": {"0.5 eV": 115, "0.75 eV": 68, "1 eV": 49, "1.25 eV": 37, "1.5 eV": 28, "2 eV": 18, "3 eV": 10, "5 eV": 5.9}, "plasmonic_quality_−ε1/ε2_at_633_nm": 0.54, "colour_CIELAB": {"L*": 83, "a*": 0, "b*": 5, "C*": 5}, "sunlight_absorbed_by_an_opaque_piece_percent": 33, "daylight_through_a_10_nm_film_percent": 25, "width_of_hyperbolic_range_eV": 0.0, "absorption_of_a_small_sphere_in_water_um2_per_um3": {"400 to 700 nm": 19, "700 to 1350 nm": 3.9}, "mean_interband_ε2_from_800_to_2500_nm": 55}, "structure": {"cell": {"a": 5.646, "c": 8.001}, "sites": [["Ca", "1a", 0, 0, 0], ["Pd", "1b", 0, 0, 0.5], ["Pd", "1d", 0.5, 0.5, 0.5], ["Pd", "2e", 0, 0.5, 0.5], ["Pd", "2f", 0, 0.5, 0], ["Pd", "8r", 0.2505, 0.2505, 0.2593], ["Bi", "1c", 0.5, 0.5, 0]], "relaxed_in": "r²SCAN", "starting_structure": "a calculated one from the Alexandria database"}, "ground_state": {"method": "r²SCAN", "program": "dft", "energy_above_hull_meV_per_atom": 29, "magnetic_order": "none"}, "notes_on_the_results": {"notes": ["The free electrons' plasma energy is 3.15 eV (3.3 across c and 2.8 along c). The plasmon is given for light polarised across c, where the crystal conducts best. That polarisation's ε₁ first rises through zero at 8.36 eV, but with an ε₂ of 2.4 that is too damped to count as a plasmon. With such a loss a zero counts only if its width is under a fifth of its energy, and this one's width is 7.04 eV. That polarisation has no plasmon up to 24 eV.", "For light polarised across c, the ε₂ of the transitions between bands is already over 1 at 0.3 eV, the lowest energy that is looked at, so no onset is given.", "At 633 nm, depending on the polarisation, it reflects 64% across c and 66% along c, a contrast of 2 points.", "The absorption of a small sphere of it in water has no strong, clear peak between 0.5 and 5 eV, but rises to 81 μm² per μm³ by 5 eV. The sphere's plasmon needs ε₁ near −3.5 and a small ε₂.", "From 7.83 eV to 8 eV, the highest that is looked at, ε₁ is negative for one polarisation and positive for another. But to count as hyperbolic it has to be larger in size than ε₂ in both, and no such range is 0.05 eV wide. Within that stretch it comes nearest at 7.99 eV, where ε is −0.21 + 2.7i across c and 0.11 + 2.5i along c."]}, "run_times": {"this_property": ["r²SCAN single point with independent-particle optics (16 atoms, 256 k-points, 293 bands, k·p interpolation between the k-points): 12 min on 4 vCPUs (Intel Xeon)."]}}